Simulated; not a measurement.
{"molecule": "GeMe(OH)", "what": "The cross section and rate for the ionisation of hydroxo(methyl)germanium by electrons, with its polarisability, in the gas", "formula": "CH4GeO", "ligands": {"Me": "methyl", "OH": "hydroxo"}, "about": "Each species is calculated as one molecule in vacuum, in its lowest form found. Molecules are chosen to fill series, and some have never been made.", "series": ["The ions of MMe(OH), in the gas", "The ions of Ge(OH)X, in the gas", "The ions of GeMeX, in the gas", "The ions of GeMeₙ(OH), in the gas", "The ions of GeMe₂₋ₙ(OH)ₙ, in the gas", "The ions of GeMe(OH)ₙ, in the gas"], "method": {"structure": "The lowest form found of the neutral, a singlet, from starts that the learned potential OrbMol-v2 proposed. It was relaxed in ωB97X-D3(BJ), in PySCF.", "cross_section": "The binary-encounter-Bethe (BEB) model of Kim and Rudd (Phys. Rev. A 50, 3954), a formula with no fitted constant, on the binding and kinetic energies of Hartree–Fock orbitals from PySCF 2.15.1. Those are in def2-TZVP. The level with the largest share (96%) of the orbital that ωB97X-D3(BJ)'s ion lacks is moved to ωB97M-V's vertical ionisation energy, as is any that lies above that, and the others keep Hartree–Fock's energies, which are often too deep. The rates depend strongly on those levels, so they're rougher than the peak. It's the total over all the ions that a collision gives, but leaves out excitation followed by autoionisation. Orbitals of like energies are listed together. Atoms beyond Ne have that basis uncontracted, and SBKJC core potentials, after Huo and Kim (Chem. Phys. Lett. 319, 576). Ionisation from those cores is left out.", "on_G₀W₀'s_levels": "The same sum, on ωB97X-D3(BJ)'s orbitals in that basis, with their binding energies from PySCF's G₀W₀ (density-fitted, by analytic continuation), and with no level moved. Each estimates a band of the photoelectron spectrum, without spin–orbit coupling, though beyond about 20 eV a real band often breaks up into satellites. Levels that DFT puts deeper than 40 eV only keep DFT's energies, and are marked so. A level's make-up is Löwdin's, in the free atoms' orbitals.", "dipole_and_polarisability": "ωB97M-V without its VV10 term, in PySCF, with all electrons in x2c-TZVPPall and diffuse functions. The polarisability is the electronic part alone, from the dipole in small static fields."}, "checks_against_measurements": ["On 13 measured peak cross sections of main-group molecules (etchants, CO2 and halides of Si, Ga, Ge and Sn), BEB on Hartree–Fock's levels is off by a mean of 1.54 Å² (20.6%), and it misses the limits that were set beforehand (20% in values, 50% in their differences, and 85% of those with the right sign). Its mean signed error is -9.8%, and its largest is 3.71 Å². Its differences between related molecules are 38% off, and 10 of the 11 that are clearly not zero have the right sign. On those 13, BEB on G₀W₀'s levels is off by 22.7%, and misses the limits too. On 7 more (alcohols, oxides of nitrogen and C2H2), which are too few to judge, the two are off by 12.5% and 20.6%, or 16.1% and 19.5% with a rough value for SiMe4.", "The rates, and the cross sections away from the peak, aren't checked.", "On 240 measured photoelectron bands up to 20 eV, of 50 small closed-shell molecules with no metal (matched in order), G₀W₀ is off by a mean of 0.24 eV (1.6%) and at most 1.0 eV, which passes the limit of 3% that was set beforehand. On 58 measured first bands of closed shells, many with heavy atoms, G₀W₀ is off by a mean of 0.15 eV (1.3%) and at most 0.5 eV, which passes the limit of 3% that was set beforehand. Radicals' aren't checked.", "On 16 measured polarisabilities (of hydrides, halides, three metallocenes and OsO4), ωB97M-V is off by a mean of 0.31 Å³ (3.6%), which passes the limit of 6% that was set beforehand, as do its trends. It had no case like this one, so this counts as unchecked."], "vertical_ionisation_energy_eV": {"ωB97M-V": 8.76, "PBE0-D3(BJ)": 8.66, "r²SCAN-D4": 8.6, "B2GP-PLYP-D3(BJ)": 8.73, "CCSD(T)": 8.86}, "Hartree–Fock_orbitals_[binding_eV,kinetic_eV,electrons]": [[8.9, 22.1, 2, "moved to the ionisation energy"], [13.1, 37.9, 2], [13.3, 54.6, 2], [14.8, 30.2, 2], [14.9, 25.9, 2], [16.0, 40.9, 2], [19.0, 38.4, 2], [25.4, 31.6, 2], [35.5, 71.0, 2], [304.8, 435.9, 2], [559.0, 794.5, 2]], "BEB_cross_section_Å²": {"10 eV": 0.284, "12 eV": 0.732, "15 eV": 1.49, "20 eV": 3.34, "30 eV": 5.9, "50 eV": 7.88, "70 eV": 8.24, "100 eV": 7.95, "200 eV": 6.25, "500 eV": 3.64, "1000 eV": 2.2}, "its_peak": {"eV": 71, "Å²": 8.24}, "BEB_rate_coefficient_for_Maxwellian_electrons_m³_per_s": {"kT = 2 eV": {"value": 3.6e-16, "with_the_methods'_highest_and_lowest_ionisation_energies": [3.4e-16, 4e-16]}, "kT = 3 eV": {"value": 2.3e-15, "with_the_methods'_highest_and_lowest_ionisation_energies": [2.2e-15, 2.5e-15]}, "kT = 5 eV": {"value": 1.3e-14, "with_the_methods'_highest_and_lowest_ionisation_energies": [1.3e-14, 1.3e-14]}, "kT = 10 eV": {"value": 6.1e-14, "with_the_methods'_highest_and_lowest_ionisation_energies": [6e-14, 6.3e-14]}}, "on_G₀W₀'s_levels": {"G₀W₀_levels_[binding_eV,kinetic_eV,electrons,make-up]": [[8.8, 25.4, 2, "38% Ge 4p, 23% Ge 4s"], [11.9, 55.0, 2, "88% O 2p"], [12.2, 42.6, 2, "49% O 2p, 28% C 2p"], [13.9, 33.8, 2, "44% C 2p, 32% H 1s"], [14.1, 25.7, 2, "57% C 2p, 35% H 1s"], [14.7, 36.3, 2, "35% O 2p, 20% C 2p"], [17.6, 36.4, 2, "49% O 2p, 24% Ge 4s"], [22.4, 32.0, 2, "50% C 2s, 36% H 1s"], [30.5, 71.2, 2, "72% O 2s"], [278.8, 435.5, 2, "99% C 1s", "DFT's"], [522.6, 793.9, 2, "100% O 1s", "DFT's"]], "BEB_cross_section_Å²": {"10 eV": 0.238, "12 eV": 0.655, "15 eV": 1.68, "20 eV": 3.75, "30 eV": 6.53, "50 eV": 8.65, "70 eV": 9.01, "100 eV": 8.67, "200 eV": 6.79, "500 eV": 3.94, "1000 eV": 2.38}, "its_peak": {"eV": 70, "Å²": 9.01}, "BEB_rate_coefficient_for_Maxwellian_electrons_m³_per_s": {"kT = 2 eV": 3.6e-16, "kT = 3 eV": 2.4e-15, "kT = 5 eV": 1.4e-14, "kT = 10 eV": 6.8e-14}, "agreement": "Its first level, at 8.84 eV, is 1% above ωB97M-V's vertical ionisation energy. Its peak is 9% above that on Hartree–Fock's levels, and its rate at kT = 3 eV is 5% above theirs."}, "in_ωB97M-V": {"dipole_moment_D": 0.92, "mean_polarisability_Å³": 7.84}, "atoms_in_ωB97X-D3(BJ)_Å": "Ge 0.000 0.000 0.000; C -0.304 -0.760 -1.800; H -1.378 -0.793 -2.004; H 0.062 -1.792 -1.812; H 0.200 -0.194 -2.586; O -1.085 -1.179 0.815; H -1.122 -1.038 1.766", "run_times": ["ωB97X-D3(BJ) relaxations of a neutral species, with its vibrations, and its single points in four functionals and with spin–orbit coupling, and its ions at that structure, its Hartree–Fock orbitals and its dipole in small fields, in PySCF (7 atoms): 261 s on 4 vCPUs (AMD EPYC).", "ωB97X-D3(BJ) single points of a neutral and its cation, with the neutral's Hartree–Fock orbitals and G0W0 levels, in PySCF (7 atoms): 31 s on 4 vCPUs (Intel Xeon)."]}